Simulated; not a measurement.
{"formula": "In3SbTe2", "space_group": "Immm", "property": "Mössbauer parameters", "of": {"nucleus": "121Sb"}, "method": {"name": "r²SCAN+rVV10", "program": "dft", "known_error": "In our tests its isomer shifts missed 16 measured ones by 0.5 mm/s on average, and its quadrupole couplings missed 83 measured ones of various elements, three of them Sb's, by 10% in the median."}, "notes": ["The parameters are for atoms at rest. Velocities are for the γ ray of 37.13 keV. The coupling is eQVzz, for the ground level's tabulated quadrupole moment Q of −543 mb (Stone, IAEA, INDC(NDS)-0833, 2021).", "The isomer shift is against InSb, from the density at the nucleus by a straight line that is fitted to the measured shifts of 16 sites. In our tests that line put InSb itself at +0.47 mm/s, and not at zero. How well it ranks similar crystals hasn't been tested.", "Spin–orbit coupling is left out, which can move the gradients at and beside In, Sb and Te. In our tests it moved some heavy elements' by next to nothing, and Bi's in Bi₂Se₃ by over half.", "Where the asymmetry is near 1, the signs and Vzz's axis say little."], "caution": "Some of these results are doubtful; see the notes after them.", "structure": {"cell": {"a": 4.344, "b": 6.1, "c": 13.062}, "sites": [["In", "2a", 0, 0, 0], ["In", "4i", 0, 0, 0.3413], ["Sb", "2d", 0.5, 0, 0.5], ["Te", "4j", 0.5, 0, 0.1718]], "relaxed_in": "r²SCAN+rVV10", "starting_structure": "a calculated one from the Materials Project"}, "values": {"sites": {"Sb": {"isomer_shift_mm_per_s": -0.63, "quadrupole_coupling_mm_per_s": 1.33, "Vzz_1e21_V_per_m2": -3.04, "asymmetry": 0.86, "Vzz_axis": "along a"}}}, "ground_state": {"method": "r²SCAN+rVV10", "program": "dft", "energy_above_hull_meV_per_atom": 43, "magnetic_order": "none"}, "notes_on_the_results": {"notes": ["At Sb, a coarser mesh of k-points changes the quadrupole coupling by 0.17 mm/s.", "By Löwdin's projections, Sb's valence shell holds 1.54 s and 3.46 p electrons, of which the p orbital along the axis of Vzz holds 1.16 electrons, and the two across it 1.15 each on average. These counts move charge from anions to cations, so they compare only between sites with like neighbours, and to about 0.03 electron. In our tests an imbalance of under 0.2 electron followed the gradient poorly. In a few test crystals an s electron was worth about −19 mm/s of shift, and a p electron +1.", "The remaining notes are on the crystal's structure and ground state.", "Learned potentials relaxed some other structures of this formula and put them higher, and DFT didn't calculate them, so one may still be lower."]}, "run_times": {"this_property": ["r²SCAN+rVV10 single point with electric field gradients, 2 runs (6 atoms): 8 s (1,125 k-points) and 16 s (2,560 k-points) on 16 vCPUs (AMD EPYC).", "r²SCAN+rVV10 single point (6 atoms, 540 k-points): 21 s on 4 vCPUs (AMD EPYC).", "Together these used 7.8 vCPU-minutes."]}}